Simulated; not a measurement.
{"formula": "GdAl2Si2", "space_group": "P-3m1", "property": "electric field gradients and quadrupole couplings", "method": {"name": "r²SCAN", "program": "dft", "known_error": "In our tests on 74 crystals, none a known magnet or with a U, 83 quadrupole couplings lay typically 10% from the measured ones, but small ones can be far off, and in four salts with nearly degenerate d orbitals Fe's Mössbauer splittings were mostly 1.6 to 3 times too large."}, "notes": ["The gradients are for atoms at rest. Vzz is the tensor's principal value of largest size. A coupling is the size of eQVzz/h, for the isotope's tabulated quadrupole moment Q (Stone, IAEA, INDC(NDS)-0833, 2021).", "Spin–orbit coupling is left out, which can move the gradients at and beside Gd. In our tests it moved some heavy elements' by next to nothing, and Bi's in Bi₂Se₃ by over half.", "The gradient at Gd is less sure than the known error says: in our tests on three metals, Gd's was 0.4 to 1.6 times the measured one.", "The gradients are those of the magnetic state, whose order, uneven filling of the orbitals or slight distortion can give a site a gradient or an asymmetry that the structure's symmetry forbids. Where it makes a site's atoms differ, the largest is given. An NQR line leaves out the hyperfine field of that order, which would split it.", "The remaining notes are on the crystal's structure and ground state.", "r²SCAN can choose the wrong magnetic order in a metal."], "caution": "Some of these results are doubtful; see the notes after them.", "values": {"sites": {"Gd": {"Vzz_1e21_V_per_m2": -1.3, "asymmetry": 0.0, "isotope": "155Gd", "quadrupole_coupling_size_MHz": 40.0, "highest_NQR_line_MHz": 20.0}, "Al": {"Vzz_1e21_V_per_m2": -0.23, "asymmetry": 0.0, "Vzz_axis": "along c (towards a neighbouring Si)", "isotope": "27Al", "quadrupole_coupling_size_MHz": 0.822, "highest_NQR_line_MHz": 0.247}, "Si": {"Vzz_1e21_V_per_m2": -0.64, "asymmetry": 0.0}}}, "structure": {"cell": {"a": 4.185, "c": 6.676}, "sites": [["Gd", "1a", 0, 0, 0], ["Al", "2d", "1/3", "2/3", 0.359], ["Si", "2d", "1/3", "2/3", 0.737]], "relaxed_in": "r²SCAN", "starting_structure": "a measured one from the Crystallography Open Database"}, "ground_state": {"method": "r²SCAN", "program": "dft", "energy_above_hull_meV_per_atom": 0, "magnetic_order": "ferromagnetic", "kind_of_order_is_decided_in_this_method": false}, "notes_on_the_results": {"notes": ["By Löwdin's projections, Al's p orbital along the axis of Vzz holds 0.66 electrons, and the two across it 0.63 each on average. These counts move charge from anions to cations, so they compare only between sites with like neighbours, and to about 0.03 electron. In our tests an imbalance of under 0.2 electron followed the gradient poorly.", "At Gd and Si, a coarser mesh of k-points may change the gradient by up to a quarter, or by 0.04 × 10²¹ V/m² where it is small.", "The remaining notes are on the crystal's structure and ground state.", "The magnetic order is undecided, since the lowest states are too close to rank with confidence."]}, "run_times": {"this_property": ["r²SCAN single point with electric field gradients, 2 runs (5 atoms, spin-polarised): 21 s (2,250 k-points) and 32 s (4,356 k-points) on 16 vCPUs (AMD EPYC).", "r²SCAN single point (5 atoms, 1,152 k-points, spin-polarised): 36 s on 4 vCPUs (AMD EPYC).", "Together these used 17 vCPU-minutes."]}}